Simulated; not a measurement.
{"series": "Core levels after adsorption of Ru(C6H6)(chd) on the close-packed faces of bare metals", "what_changes": "the metal", "about": "These values are gathered from the members' own records, and the series may have further members that aren't given here. A pair of members is compared in the methods that have both. The methods disagree on it if two put it in opposite orders, each by more than any stated margin, and it's otherwise too close to tell if one is within that margin. Signs are counted likewise. A percentage is null where the mean size is within the margin. Agreement between methods doesn't show that they're right.", "quantities": [{"quantity": "Ru 3d5/2 binding energy from the Fermi level, in eV", "methods_and_checks": ["Plane-wave PAW DFT in VASP 6.6.1, as the difference of total energies with and without a core hole, corrected on a surface for the hole's periodic images. Each functional takes the same structure, which r²SCAN+rVV10 in our DFT code relaxed, mostly from a learned potential's proposal. Each element's binding energies are tied to one measured line, so the functionals' agreement on their size shows little, and it's their changes between members that test them. The runs have a frozen core, and on our test molecules r²SCAN's 2p shifts of Al, Si, P and S were on average 6 to 7% larger than all-electron PySCF's, by up to 0.6 eV, and some metals' were off by as large a share or more. A small shift whose initial- and final-state parts nearly cancel can be off by a larger one. A member with unlike atoms of an element gives the sort that its note names. Unless the quantity names an element, that atom can be of another element from one member to the next, as the one that binds comes first. Outside metals each face has its own zero, its vacuum level, so a change of binding energy between faces includes that of their potentials, and spectra wouldn't show it as it stands. Members can differ in their site and coverage, and their own records have the known errors."], "members": [{"member": "bare Co(0001)", "note": "3d5/2 of Ru in Ru(C6H6)(chd), bonded to 8 C, and to 3 Co of the surface; its own record has a doubt; its sort is unchecked against measurements", "r²SCAN": 279.84, "RPBE": 279.9, "PBEsol": 279.87}, {"member": "bare Mo(110)", "note": "3d5/2 of Ru in Ru(C6H6)(chd), bonded to 5 C, and to 4 Mo of the surface; its own record has a doubt; its sort is unchecked against measurements", "r²SCAN": 279.61, "RPBE": 279.62, "PBEsol": 279.61}, {"member": "bare Ru(0001)", "note": "3d5/2 of Ru in Ru(C6H6)(chd), bonded to 3 C, and to 4 Ru of the surface; its own record has a doubt; its sort is unchecked against measurements", "r²SCAN": 279.47, "RPBE": 279.47, "PBEsol": 279.46}, {"member": "bare W(110)", "note": "3d5/2 of Ru in Ru(C6H6)(chd), bonded to 4 C, and to 4 W of the surface; its own record has a doubt; its sort is unchecked against measurements", "r²SCAN": 279.53, "RPBE": 279.54, "PBEsol": 279.51}], "agreement": {"margin": 0.1, "all methods": {"on_each_member's_sign": {"agree": 4, "disagree": 0}, "on_each_pair's_order": {"agree": 4, "disagree": 0, "too_close_to_tell": 2}}, "RPBE against r²SCAN": {"on_each_member's_sign": {"agree": 4, "disagree": 0}, "on_each_pair's_order": {"agree": 4, "disagree": 0, "too_close_to_tell": 2}, "mean_difference": 0.02, "mean_absolute_difference_as_percent_of_the_mean_size": 0.0, "mean_absolute_difference_in_changes_between_members_as_percent_of_their_mean_size": 15.1}, "PBEsol against r²SCAN": {"on_each_member's_sign": {"agree": 4, "disagree": 0}, "on_each_pair's_order": {"agree": 4, "disagree": 0, "too_close_to_tell": 2}, "mean_difference": 0.0, "mean_absolute_difference_as_percent_of_the_mean_size": 0.0, "mean_absolute_difference_in_changes_between_members_as_percent_of_their_mean_size": 13.4}}}, {"quantity": "shift from free Ru(C6H6)(chd)'s Ru bonded to 10 C, in eV", "methods_and_checks": ["Plane-wave PAW DFT in VASP 6.6.1, as the difference of total energies with and without a core hole, corrected on a surface for the hole's periodic images. Each functional takes the same structure, which r²SCAN+rVV10 in our DFT code relaxed, mostly from a learned potential's proposal. Each element's binding energies are tied to one measured line, so the functionals' agreement on their size shows little, and it's their changes between members that test them. The runs have a frozen core, and on our test molecules r²SCAN's 2p shifts of Al, Si, P and S were on average 6 to 7% larger than all-electron PySCF's, by up to 0.6 eV, and some metals' were off by as large a share or more. A small shift whose initial- and final-state parts nearly cancel can be off by a larger one. A member with unlike atoms of an element gives the sort that its note names. Unless the quantity names an element, that atom can be of another element from one member to the next, as the one that binds comes first. Outside metals each face has its own zero, its vacuum level, so a change of binding energy between faces includes that of their potentials, and spectra wouldn't show it as it stands. Members can differ in their site and coverage, and their own records have the known errors."], "members": [{"member": "bare Co(0001)", "note": "3d5/2 of Ru in Ru(C6H6)(chd), bonded to 8 C, and to 3 Co of the surface; counted from free Ru(C6H6)(chd)'s Ru bonded to 10 C; its own record has a doubt; its sort is unchecked against measurements", "r²SCAN": -0.49, "RPBE": -0.6, "PBEsol": -0.36}, {"member": "bare Mo(110)", "note": "3d5/2 of Ru in Ru(C6H6)(chd), bonded to 5 C, and to 4 Mo of the surface; counted from free Ru(C6H6)(chd)'s Ru bonded to 10 C; its own record has a doubt; its sort is unchecked against measurements", "r²SCAN": -1.1, "RPBE": -1.22, "PBEsol": -0.99}, {"member": "bare Ru(0001)", "note": "3d5/2 of Ru in Ru(C6H6)(chd), bonded to 3 C, and to 4 Ru of the surface; counted from free Ru(C6H6)(chd)'s Ru bonded to 10 C; its own record has a doubt; its sort is unchecked against measurements", "r²SCAN": -0.82, "RPBE": -0.95, "PBEsol": -0.7}, {"member": "bare W(110)", "note": "3d5/2 of Ru in Ru(C6H6)(chd), bonded to 4 C, and to 4 W of the surface; counted from free Ru(C6H6)(chd)'s Ru bonded to 10 C; its own record has a doubt; its sort is unchecked against measurements", "r²SCAN": -0.89, "RPBE": -1.06, "PBEsol": -0.91}], "agreement": {"margin": 0.1, "all methods": {"on_each_member's_sign": {"agree": 4, "disagree": 0}, "on_each_pair's_order": {"agree": 4, "disagree": 0, "too_close_to_tell": 2}}, "RPBE against r²SCAN": {"on_each_member's_sign": {"agree": 4, "disagree": 0}, "on_each_pair's_order": {"agree": 5, "disagree": 0, "too_close_to_tell": 1}, "mean_difference": -0.132, "mean_absolute_difference_as_percent_of_the_mean_size": 16.1, "mean_absolute_difference_in_changes_between_members_as_percent_of_their_mean_size": 10.0}, "PBEsol against r²SCAN": {"on_each_member's_sign": {"agree": 4, "disagree": 0}, "on_each_pair's_order": {"agree": 4, "disagree": 0, "too_close_to_tell": 2}, "mean_difference": 0.085, "mean_absolute_difference_as_percent_of_the_mean_size": 11.5, "mean_absolute_difference_in_changes_between_members_as_percent_of_their_mean_size": 24.2}}}, {"quantity": "C 1s binding energy from the Fermi level, in eV", "methods_and_checks": ["Plane-wave PAW DFT in VASP 6.6.1, as the difference of total energies with and without a core hole, corrected on a surface for the hole's periodic images. Each functional takes the same structure, which r²SCAN+rVV10 in our DFT code relaxed, mostly from a learned potential's proposal. Each element's binding energies are tied to one measured line, so the functionals' agreement on their size shows little, and it's their changes between members that test them. The runs have a frozen core, and on our test molecules r²SCAN's 2p shifts of Al, Si, P and S were on average 6 to 7% larger than all-electron PySCF's, by up to 0.6 eV, and some metals' were off by as large a share or more. A small shift whose initial- and final-state parts nearly cancel can be off by a larger one. A member with unlike atoms of an element gives the sort that its note names. Unless the quantity names an element, that atom can be of another element from one member to the next, as the one that binds comes first. Outside metals each face has its own zero, its vacuum level, so a change of binding energy between faces includes that of their potentials, and spectra wouldn't show it as it stands. Members can differ in their site and coverage, and their own records have the known errors."], "members": [{"member": "bare Co(0001)", "note": "1s of C in Ru(C6H6)(chd), bonded to H and 2 C, and to 2 Co of the surface; its own record has a doubt; its sort is unchecked against measurements", "r²SCAN": 284.0, "RPBE": 284.13, "PBEsol": 284.26}, {"member": "bare Mo(110)", "note": "1s of C in Ru(C6H6)(chd), bonded to H and 2 C, and to 2 Mo of the surface; its own record has a doubt; its sort is unchecked against measurements", "r²SCAN": 284.32, "RPBE": 284.35, "PBEsol": 284.49}, {"member": "bare Ru(0001)", "note": "1s of C in Ru(C6H6)(chd), bonded to H and 2 C, and to 2 Ru of the surface; its own record has a doubt; its sort is unchecked against measurements", "r²SCAN": 284.52, "RPBE": 284.54, "PBEsol": 284.65}, {"member": "bare W(110)", "note": "1s of C in Ru(C6H6)(chd), bonded to H and 2 C, and to 3 W of the surface; its own record has a doubt; its sort is unchecked against measurements", "r²SCAN": 284.75, "RPBE": 284.78, "PBEsol": 284.89}], "agreement": {"margin": 0.1, "all methods": {"on_each_member's_sign": {"agree": 4, "disagree": 0}, "on_each_pair's_order": {"agree": 6, "disagree": 0}}, "RPBE against r²SCAN": {"on_each_member's_sign": {"agree": 4, "disagree": 0}, "on_each_pair's_order": {"agree": 6, "disagree": 0}, "mean_difference": 0.0525, "mean_absolute_difference_as_percent_of_the_mean_size": 0.0, "mean_absolute_difference_in_changes_between_members_as_percent_of_their_mean_size": 13.5}, "PBEsol against r²SCAN": {"on_each_member's_sign": {"agree": 4, "disagree": 0}, "on_each_pair's_order": {"agree": 6, "disagree": 0}, "mean_difference": 0.175, "mean_absolute_difference_as_percent_of_the_mean_size": 0.1, "mean_absolute_difference_in_changes_between_members_as_percent_of_their_mean_size": 17.1}}}, {"quantity": "shift from free Ru(C6H6)(chd)'s C bonded to H, 2 C and Ru, in eV", "methods_and_checks": ["Plane-wave PAW DFT in VASP 6.6.1, as the difference of total energies with and without a core hole, corrected on a surface for the hole's periodic images. Each functional takes the same structure, which r²SCAN+rVV10 in our DFT code relaxed, mostly from a learned potential's proposal. Each element's binding energies are tied to one measured line, so the functionals' agreement on their size shows little, and it's their changes between members that test them. The runs have a frozen core, and on our test molecules r²SCAN's 2p shifts of Al, Si, P and S were on average 6 to 7% larger than all-electron PySCF's, by up to 0.6 eV, and some metals' were off by as large a share or more. A small shift whose initial- and final-state parts nearly cancel can be off by a larger one. A member with unlike atoms of an element gives the sort that its note names. Unless the quantity names an element, that atom can be of another element from one member to the next, as the one that binds comes first. Outside metals each face has its own zero, its vacuum level, so a change of binding energy between faces includes that of their potentials, and spectra wouldn't show it as it stands. Members can differ in their site and coverage, and their own records have the known errors."], "members": [{"member": "bare Co(0001)", "note": "1s of C in Ru(C6H6)(chd), bonded to H and 2 C, and to 2 Co of the surface; counted from free Ru(C6H6)(chd)'s C bonded to H, 2 C and Ru (the mean of 2 such atoms, at 289.70 eV in r²SCAN); its own record has a doubt; its sort is unchecked against measurements", "r²SCAN": -0.68, "RPBE": -0.75, "PBEsol": -0.49}, {"member": "bare Mo(110)", "note": "1s of C in Ru(C6H6)(chd), bonded to H and 2 C, and to 2 Mo of the surface; counted from free Ru(C6H6)(chd)'s C bonded to H, 2 C and Ru (the one at 289.13 eV in r²SCAN, 1.43, 1.52 and 2.16 Å from its heavy neighbours); its own record has a doubt; its sort is unchecked against measurements. Of its like atoms that share a line, only the one with the hole gives the shift. They differ in the gas, so a step to another member can include a change of atom.", "r²SCAN": -0.18, "RPBE": -0.34, "PBEsol": -0.13}, {"member": "bare Ru(0001)", "note": "1s of C in Ru(C6H6)(chd), bonded to H and 2 C, and to 2 Ru of the surface; counted from free Ru(C6H6)(chd)'s C bonded to H, 2 C and Ru (the one at 289.13 eV in r²SCAN, 1.43, 1.52 and 2.16 Å from its heavy neighbours); its own record has a doubt; its sort is unchecked against measurements", "r²SCAN": 0.45, "RPBE": 0.27, "PBEsol": 0.47}, {"member": "bare W(110)", "note": "1s of C in Ru(C6H6)(chd), bonded to H and 2 C, and to 3 W of the surface; counted from free Ru(C6H6)(chd)'s C bonded to H, 2 C and Ru (the mean of 6 such atoms, at 290.33 eV in r²SCAN, which lie from 290.23 to 290.40); its own record has a doubt; its sort is unchecked against measurements", "r²SCAN": -0.66, "RPBE": -0.76, "PBEsol": -0.6}], "agreement": {"margin": 0.1, "all methods": {"on_each_member's_sign": {"agree": 4, "disagree": 0}, "on_each_pair's_order": {"agree": 5, "disagree": 0, "too_close_to_tell": 1}}, "RPBE against r²SCAN": {"on_each_member's_sign": {"agree": 4, "disagree": 0}, "on_each_pair's_order": {"agree": 5, "disagree": 0, "too_close_to_tell": 1}, "mean_difference": -0.128, "mean_absolute_difference_as_percent_of_the_mean_size": 25.9, "mean_absolute_difference_in_changes_between_members_as_percent_of_their_mean_size": 10.1}, "PBEsol against r²SCAN": {"on_each_member's_sign": {"agree": 4, "disagree": 0}, "on_each_pair's_order": {"agree": 5, "disagree": 0, "too_close_to_tell": 1}, "mean_difference": 0.08, "mean_absolute_difference_as_percent_of_the_mean_size": 16.2, "mean_absolute_difference_in_changes_between_members_as_percent_of_their_mean_size": 13.4}}}, {"quantity": "shift from free Ru(C6H6)(chd)'s C bonded to 2 H and 2 C, in eV", "methods_and_checks": ["Plane-wave PAW DFT in VASP 6.6.1, as the difference of total energies with and without a core hole, corrected on a surface for the hole's periodic images. Each functional takes the same structure, which r²SCAN+rVV10 in our DFT code relaxed, mostly from a learned potential's proposal. Each element's binding energies are tied to one measured line, so the functionals' agreement on their size shows little, and it's their changes between members that test them. The runs have a frozen core, and on our test molecules r²SCAN's 2p shifts of Al, Si, P and S were on average 6 to 7% larger than all-electron PySCF's, by up to 0.6 eV, and some metals' were off by as large a share or more. A small shift whose initial- and final-state parts nearly cancel can be off by a larger one. A member with unlike atoms of an element gives the sort that its note names. Unless the quantity names an element, that atom can be of another element from one member to the next, as the one that binds comes first. Outside metals each face has its own zero, its vacuum level, so a change of binding energy between faces includes that of their potentials, and spectra wouldn't show it as it stands. Members can differ in their site and coverage, and their own records have the known errors."], "members": [{"member": "bare Co(0001)", "note": "1s of C in Ru(C6H6)(chd), bonded to 2 H and 2 C; counted from free Ru(C6H6)(chd)'s C bonded to 2 H and 2 C; its own record has a doubt; its sort is unchecked against measurements. With a hole in every cell the work function is under 2 eV, so the species probably draws too many electrons.", "r²SCAN": 0.07, "RPBE": -0.1, "PBEsol": 0.1}, {"member": "bare Mo(110)", "note": "1s of C in Ru(C6H6)(chd), bonded to 2 H and 2 C; counted from free Ru(C6H6)(chd)'s C bonded to 2 H and 2 C; its own record has a doubt; its sort is unchecked against measurements", "r²SCAN": -0.12, "RPBE": -0.3, "PBEsol": -0.12}, {"member": "bare Ru(0001)", "note": "1s of C in Ru(C6H6)(chd), bonded to 2 H and 2 C; the mean of 1 at 0.35 and 1 at 0.16 in r²SCAN; counted from free Ru(C6H6)(chd)'s C bonded to 2 H and 2 C; its own record has a doubt; its sort is unchecked against measurements", "r²SCAN": 0.26, "RPBE": 0.09, "PBEsol": 0.28}, {"member": "bare W(110)", "note": "1s of C in Ru(C6H6)(chd), bonded to 2 H and 2 C; counted from free Ru(C6H6)(chd)'s C bonded to 2 H and 2 C; its own record has a doubt; its sort is unchecked against measurements", "r²SCAN": 0.21, "RPBE": 0.01, "PBEsol": 0.14}], "agreement": {"margin": 0.1, "all methods": {"on_each_member's_sign": {"agree": 1, "disagree": 0, "too_close_to_tell": 3}, "on_each_pair's_order": {"agree": 4, "disagree": 0, "too_close_to_tell": 2}}, "RPBE against r²SCAN": {"on_each_member's_sign": {"agree": 1, "disagree": 0, "too_close_to_tell": 3}, "on_each_pair's_order": {"agree": 5, "disagree": 0, "too_close_to_tell": 1}, "mean_difference": -0.18, "mean_absolute_difference_as_percent_of_the_mean_size": 109.1, "mean_absolute_difference_in_changes_between_members_as_percent_of_their_mean_size": 7.8}, "PBEsol against r²SCAN": {"on_each_member's_sign": {"agree": 3, "disagree": 0, "too_close_to_tell": 1}, "on_each_pair's_order": {"agree": 4, "disagree": 0, "too_close_to_tell": 2}, "mean_difference": -0.005, "mean_absolute_difference_as_percent_of_the_mean_size": 18.2, "mean_absolute_difference_in_changes_between_members_as_percent_of_their_mean_size": 25.0}}}, {"quantity": "shift from the substrate's own line, of a surface atom that the species has changed, in eV", "methods_and_checks": ["Plane-wave PAW DFT in VASP 6.6.1, as the difference of total energies with and without a core hole, corrected on a surface for the hole's periodic images. Each functional takes the same structure, which r²SCAN+rVV10 in our DFT code relaxed, mostly from a learned potential's proposal. Each element's binding energies are tied to one measured line, so the functionals' agreement on their size shows little, and it's their changes between members that test them. The runs have a frozen core, and on our test molecules r²SCAN's 2p shifts of Al, Si, P and S were on average 6 to 7% larger than all-electron PySCF's, by up to 0.6 eV, and some metals' were off by as large a share or more. A small shift whose initial- and final-state parts nearly cancel can be off by a larger one. A member with unlike atoms of an element gives the sort that its note names. Unless the quantity names an element, that atom can be of another element from one member to the next, as the one that binds comes first. Outside metals each face has its own zero, its vacuum level, so a change of binding energy between faces includes that of their potentials, and spectra wouldn't show it as it stands. Members can differ in their site and coverage, and their own records have the known errors."], "members": [{"member": "bare Co(0001)", "note": "2p3/2 of surface Co bonded to 9 Co, and to 2 C and Ru of the species; its own record has a doubt; its sort is unchecked against measurements", "r²SCAN": 0.08, "RPBE": 0.09, "PBEsol": 0.07}, {"member": "bare Mo(110)", "note": "3d5/2 of surface Mo bonded to 10 Mo, and to 2 C of the species; its own record has a doubt; its sort is unchecked against measurements", "r²SCAN": -0.22, "RPBE": -0.23, "PBEsol": -0.23}, {"member": "bare Ru(0001)", "note": "3d5/2 of surface Ru bonded to 9 Ru, and to 2 C of the species; its own record has a doubt; its sort is unchecked against measurements", "r²SCAN": -0.35, "RPBE": -0.32, "PBEsol": -0.3}, {"member": "bare W(110)", "note": "4f7/2 of surface W bonded to 10 W, and to 3 C of the species; its own record has a doubt; its sort is unchecked against measurements", "r²SCAN": -0.1, "RPBE": -0.1, "PBEsol": -0.11}], "agreement": {"margin": 0.1, "all methods": {"on_each_member's_sign": {"agree": 2, "disagree": 0, "too_close_to_tell": 2}, "on_each_pair's_order": {"agree": 5, "disagree": 0, "too_close_to_tell": 1}}, "RPBE against r²SCAN": {"on_each_member's_sign": {"agree": 2, "disagree": 0, "too_close_to_tell": 2}, "on_each_pair's_order": {"agree": 5, "disagree": 0, "too_close_to_tell": 1}, "mean_difference": 0.0075, "mean_absolute_difference_as_percent_of_the_mean_size": 6.7, "mean_absolute_difference_in_changes_between_members_as_percent_of_their_mean_size": 9.2}, "PBEsol against r²SCAN": {"on_each_member's_sign": {"agree": 2, "disagree": 0, "too_close_to_tell": 2}, "on_each_pair's_order": {"agree": 5, "disagree": 0, "too_close_to_tell": 1}, "mean_difference": 0.005, "mean_absolute_difference_as_percent_of_the_mean_size": 10.7, "mean_absolute_difference_in_changes_between_members_as_percent_of_their_mean_size": 12.8}}}]}